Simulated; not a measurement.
{"formula": "CaAu2SiTe4", "space_group": "I222", "property": "large polarons", "method": {"name": "r²SCAN+rVV10, by Fröhlich's model and Feynman's solution of it, from the band masses, the Born charges and the vibrations at Γ, with the response to a field in r²SCAN", "program": "dft", "known_error": "In our tests on six simple semiconductors and halides, the electrons' coupling lay within 20% of the value that follows from measurements in five (listed by Devreese, arXiv:cond-mat/0004497) and was half of it in CuCl (whose measured phonon we took from memory), and holes, edges of d or f bands and compounds of Pb, Bi or Po weren't tested."}, "notes": ["Spin–orbit coupling is left out. Where an edge is made of the levels of Au or Te, other than s levels, it can change that carrier's mass severalfold, and the other values change with the mass.", "Masses are in electron masses, at the polar phonons' energy from each band edge, and α is the Fröhlich coupling. The model leaves out short-range forces, which can trap a carrier whatever its α.", "Here k is in the reciprocal vectors of the cell that is given.", "The remaining notes are on the crystal's structure and ground state.", "Without spin–orbit coupling, a narrow gap in r²SCAN+rVV10 of a compound of Sb, Te, Hg or Tl can be too wide as well as too narrow."], "caution": "Some of these results are doubtful; see the notes after them.", "structure": {"cell": {"a": 7.111, "b": 7.618, "c": 9.038}, "sites": [["Ca", "2a", 0, 0, 0], ["Au", "4h", 0.5, 0.3025, 0], ["Si", "2d", 0, 0.5, 0], ["Te", "8k", 0.2022, 0.31, 0.1677]], "relaxed_in": "r²SCAN+rVV10", "starting_structure": "a calculated one from the Alexandria database"}, "values": {"electron_frohlich_coupling": null, "electron_polaron_binding_meV": null, "electron_polaron_mass_m_e": null, "hole_frohlich_coupling": null, "hole_polaron_binding_meV": null, "hole_polaron_mass_m_e": null, "mean_longitudinal_polar_phonon_meV": null}, "ground_state": {"method": "r²SCAN+rVV10", "program": "dft", "energy_above_hull_meV_per_atom": 96, "magnetic_order": "none"}, "notes_on_the_results": {"notes": ["A polar vibration is so soft that the coupling depends on small errors in the forces. The lowest polar one lies at 17 cm⁻¹, and its kinetic energy is 54% Te, 33% Ca and 12% Au. Adding (2.5 meV)² to the square of each vibration's energy changes the coupling by more than our limit of 8%.", "ε∞ is 8.70 and ε₀ is too large to be sure of, and 1/ε∞ − 1/ε₀, as a mean over directions, is 0.0677. The longitudinal polar modes that screen most lie between 3 and 26 meV. One mean stands for them only roughly. Of all this, only ε∞ counts as a value.", "Electrons, at the zone-boundary point k = (0, 0, 1): the conductivity mass is 0.36, and α uses ⟨√m⟩² = 0.36. Summed over the polar modes, α is 2.09, and with a mean phonon of 7 meV the length √(ħ/2mω) is 40.5 Å. The polaron is bound by 14.0 meV, and its mass is 0.53. None of these numbers for the electrons counts as a value, since they rest on that soft vibration.", "Holes, at the zone-boundary point k = (0, 0, 1): the conductivity mass is 0.93, and α uses ⟨√m⟩² = 1.2. Summed over the polar modes, α is 3.80, and with a mean phonon of 6 meV the length √(ħ/2mω) is 22.4 Å. The polaron is bound by 25.4 meV, and its mass is 7.6. With the band's anisotropy, the coupling is taken to add to the polaron's mass as α = 6.25 would in a round band. By direction and band, the masses run from about 0.39 to 15 or more, so one mass stands for them only roughly. The polaron's mass is unsure, since at so strong a coupling it rises steeply with any error in α, and the carrier may trap itself. None of these numbers for the holes counts as a value, since they rest on that soft vibration.", "The lowest vibration at Γ, at 17 cm⁻¹, is too near zero to tell whether the crystal would distort.", "In this method a strain lowers the structure's energy, so it is mechanically unstable, and these values are for it undistorted.", "With so narrow a calculated gap, ε∞ and a light band's mass can be far off, and the polarons' values with them."]}, "run_times": {"this_property": ["r²SCAN+rVV10 finite-difference Γ-point phonons with their ground state, 2 runs (8 atoms): 3.0 min (144 k-points) and 6.5 min (9×9×9 k-mesh) on 16 vCPUs (Intel Xeon).", "r²SCAN DFPT permittivity and Born charges with their ground state (8 atoms, 144 k-points, further k-points of its own for the field's response): 73 s on 16 vCPUs (Intel Xeon).", "r²SCAN+rVV10 single point with band energies (8 atoms, 96 k-points, bands at 56 k-points): 43 s on 4 vCPUs (Intel Xeon).", "Together these used 2.9 vCPU-hours."]}}